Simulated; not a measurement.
{"formula": "Ca6FeN5", "space_group": "P6_3/mcm", "property": "phonon spectrum", "method": {"name": "harmonic phonons by finite displacements in r²SCAN", "program": "The DFT code for the forces and phonopy 4.13 for the interpolation, with our own scripts for the force constants and sums", "known_error": "In our tests of r²SCAN on magnetic insulators, mostly with a U, the highest optical frequency at Γ, without any longitudinal shift, was typically 1% from the measured one and at worst 35% (17 crystals), and the entropy, which lacks the spins' part, up to 22% too low (4)."}, "notes": ["The force constants are from frozen waves at 8 distinct wavevectors, on a superlattice that is at least 12 Å across.", "In its magnetic state the force constants repeat in a cell 2 times the primitive one, in which modes are counted.", "The LO–TO splitting is from Born charges and ε∞ found by perturbation theory with PBEsol+U, on the crystal as relaxed in PBEsol+U, with a U of 3.5 eV on Fe, so the longitudinal modes and the highest frequency are less sure than the rest.", "The modes are counted in a larger cell than the crystal's primitive one, and each wave holds several of the crystal's own. So Γ, the zone's boundary and a wave that doubles the cell are here the larger cell's, and no frequency counts as the crystal's value at one of those.", "The sums over the modes are given whether or not the crystal survives to each temperature, and leave out anharmonicity, thermal expansion and the spins' part.", "An instability between the calculated wavevectors could be missed, as could a weak one to a uniform strain.", "The Debye temperature is that of a Debye spectrum with the same mean frequency, and can lie far from the usual one, which rests on the sound waves.", "Wavevectors q are in the reciprocal axes of the conventional cell.", "The remaining notes are on the crystal's structure and ground state.", "r²SCAN can choose the wrong magnetic order, or give one to a crystal that really has none."], "caution": "The crystal's structure or ground state is in some doubt; see the notes after the results.", "structure": {"cell": {"a": 6.211, "c": 12.182}, "sites": [["Ca", "12k", 0.3994, 0, 0.1207], ["Fe", "2a", 0, 0, 0.25], ["N", "4d", "1/3", "2/3", 0], ["N", "6g", 0.7122, 0, 0.25]], "relaxed_in": "r²SCAN", "starting_structure": "a calculated one from the Materials Project"}, "values": {"has_imaginary_modes": false, "highest_frequency_cm-1": 737, "dispersion_in_the_larger_cell_cm-1": {"(ζ, 0, 0)": {"ζ = 0": [0, 0, 0, 49, 68, 71, 94, 96, 99, 104, 114, 117, 122, 123, 123, 126, 127, "…", 708, 714, 719, 727, 737], "ζ = 1/4*": [40, 47, 66, 81, 83, 92, 96, 100, 101, 106, 110, 119, 122, 126, 128, "…", 709, 721, 725, 730, 734], "ζ = 1/2": [51, 51, 83, 83, 102, 102, 103, 103, 110, 110, 119, 119, 126, 126, 127, 127, 130, 130, 138, 138, 138, 138, 145, 145, 151, 151, 163, 163, 169, 169, "…", 661, 661, 703, 703, 705, 705, 727, 727, 734, 734]}, "(ζ, ζ, 0)": {"ζ = 0": [0, 0, 0, 49, 68, 71, 94, 96, 99, 104, 114, 117, 122, 123, 123, 126, 127, "…", 708, 714, 725, 727, 736], "ζ = 1/3*": [49, 65, 80, 85, 88, 88, 101, 102, 106, 111, 111, 119, 123, 127, 129, "…", 716, 720, 726, 727, 732], "ζ = 1/2": [51, 51, 83, 83, 102, 102, 103, 103, 110, 110, 119, 119, 126, 126, 127, 127, 130, 130, 138, 138, 138, 138, 145, 145, 151, 151, 163, 163, 169, 169, "…", 661, 661, 703, 703, 705, 705, 727, 727, 734, 734]}, "(0, 0, ζ)": {"ζ = 0": [0, 0, 0, 49, 68, 71, 94, 96, 99, 104, 114, 117, 122, 123, 123, 127, 127, "…", 708, 712, 714, 727, 735], "ζ = 1/4*": [20, 21, 51, 59, 61, 61, 95, 100, 101, 109, 113, 116, 118, 119, 122, "…", 708, 712, 714, 728, 734], "ζ = 1/2": [40, 40, 43, 43, 81, 81, 99, 99, 108, 108, 110, 110, 114, 114, 118, 118, 126, 126, 136, 136, 143, 143, 151, 151, 151, 151, 163, 163, 171, 171, "…", 684, 684, 685, 685, 707, 707, 713, 713, 731, 731]}}, "density_of_states": {"bin_width_cm-1": 40, "percent_of_modes": [0, 2, 6, 10, 12, 16, 13, 10, 6, 2, 5, 7, 1, 0, 0, 0, 2, 4, 2]}, "mean_frequency_cm-1": 287, "mean_frequency_by_element_cm-1": {"Ca": 211, "Fe": 274, "N": 382}, "debye_temperature_of_the_mean_frequency_K": 551, "widest_gap_cm-1": 93, "branch_groups": [{"branches": 132, "range_cm-1": [0, 554], "kinetic_energy_percent": {"Ca": 54, "N": 38}}, {"branches": 12, "range_cm-1": [647, 737], "kinetic_energy_percent": {"N": 84, "Fe": 16}}], "zero_point_energy_meV_per_atom": 53.5, "vibrational_free_energy_meV_per_atom": {"50 K": 53, "100 K": 52, "200 K": 41, "298 K": 22, "600 K": -76, "1000 K": -263}, "vibrational_entropy_J_per_K_mol_atoms": {"50 K": 1.2, "100 K": 5.4, "200 K": 15.0, "298 K": 22.7, "600 K": 38.5, "1000 K": 50.8}, "isochoric_heat_capacity_J_per_K_mol_atoms": {"50 K": 3.0, "100 K": 9.8, "200 K": 17.7, "298 K": 20.9, "600 K": 23.7, "1000 K": 24.5}, "isochoric_specific_heat_at_298_K_J_per_g_K": 0.684, "mean_on_site_force_constant_N_per_m": {"Ca": 120, "Fe": 381, "N": 145}, "rms_displacement_along_one_axis_at_298_K_Å": {"Ca": 0.09, "Fe": 0.076, "N": 0.099}, "rms_displacement_along_one_axis_at_0_K_Å": {"Ca": 0.049, "Fe": 0.041, "N": 0.064}, "rms_displacement_by_axis_at_298_K_Å": {"Ca": {"c": 0.088, "perpendicular to c": 0.091}, "Fe": {"c": 0.079, "perpendicular to c": 0.074}, "N": {"c": 0.103, "perpendicular to c": 0.097}}}, "ground_state": {"method": "r²SCAN", "program": "dft", "energy_above_hull_meV_per_atom": 0, "magnetic_order": "antiferromagnetic"}, "notes_on_the_results": {"notes": ["At Γ the optical modes are at 49, 68, 71, 94, 96, 99, 104, 114, 117, 122, 123, 123, 126, 127, 129, 130, 139, 143, 151, 151, 151, 158, 159, 164, 165, 167, 169, 174, 174, 180, 182, 183, 183, 184, 187, 187, 189, 189, 192, 192, 193, 195, 197, 198, 204, 204, 207, 210, 212, 214, 216, 218, 220, 222, 225, 226, 228, 229, 230, 230, 234, 235 (×2), 237 (×2), 237, 239, 243, 245, 247, 254, 255, 256, 257, 262, 263, 263, 264, 266, 267, 268, 277, 280, 282, 282, 283, 288, 293, 296, 299, 301, 302, 303, 304, 305, 307, 311, 319, 321, 336, 338 (×2), 342, 342, 348, 351, 364, 366, 368, 370, 373, 377, 382, 406, 414, 416, 425, 430, 436, 437, 447, 449, 450, 454, 455, 456, 471, 479, 554, 648, 649, 683, 685, 685, 685, 706, 708, 712, 714, 727 and 735 cm⁻¹. That is without the field of a longitudinal wave, with which the highest is 737 cm⁻¹.", "On the zone's boundary, where a wave doubles the cell, the lowest mode at each point is 40 cm⁻¹ at q = (0, 0, 1/2), 41 cm⁻¹ at q = (1/4, 0, 0), 51 cm⁻¹ at q = (1/2, 0, 0), 64 cm⁻¹ at q = (1/4, 0, 1/2), 66 cm⁻¹ at q = (1/4, 1/4, 0), 76 cm⁻¹ at q = (1/2, 0, 1/2) and 85 cm⁻¹ at q = (1/4, 1/4, 1/2). The softest has 70% of its kinetic energy on Ca, 18% on N and 12% on Fe, and moves the atoms mostly perpendicular to c.", "The forces are those of its calculated antiferromagnetic order at 0 K.", "The dispersion's lines are in the reciprocal axes of the conventional cell, and run from Γ up to the wave that doubles the cell in which modes are counted, so each point also has the modes that are folded onto it. A point with * is interpolated, which is least sure for the lowest branches, and can make a real mode imaginary. At ζ = 0 the longitudinal modes have their shift for that direction. The moments make some equivalent directions unlike. Each line is only one of those, and its indices don't say which. Only the lowest and the highest modes are listed, and … stands for the rest.", "The remaining notes are on the crystal's structure and ground state.", "A distortion to a lower symmetry shifts atoms by up to 0.10 Å, which is averaged out in the structure that is given.", "Without a U, the gap in r²SCAN of a compound with moments on an open d shell can be several times too narrow."]}, "run_times": {"this_property": ["r²SCAN single point, 173 runs (spin-polarised): from 2.2 min (48 atoms, 64 k-points) to 17 min (96 atoms, 32 k-points) on 16 vCPUs, summing to 18 h.", "PBEsol+U single point, 8 runs (spin-polarised): from 39 s (96 atoms, 8 k-points) to 3.0 min (96 atoms, 32 k-points) on 16 vCPUs (AMD EPYC), summing to 10 min.", "PBEsol+U search for the lowest filling of the orbitals (96 atoms, 3 k-points, spin-polarised, light settings): 92 s on 16 vCPUs (AMD EPYC).", "PBEsol+U relaxation, 2 runs (96 atoms, spin-polarised): 4.4 min (30 k-points, 2 steps) and 4.8 min (12 k-points, 8 steps) on 16 vCPUs (AMD EPYC).", "PBEsol+U single point with band energies, 3 runs (48 atoms, 54 k-points, spin-polarised): from 79 s (bands at 11 k-points) to 3.1 min (bands at 86 k-points) on 16 vCPUs (AMD EPYC), summing to 6.4 min.", "PBEsol+U DFPT permittivity and Born charges with their ground state (48 atoms, 54 k-points, spin-polarised): 3.7 h on 32 vCPUs (Intel Xeon).", "phonopy, phonon spectrum and thermal properties from given force constants (48 atoms): 8 s on 4 vCPUs (AMD EPYC).", "phonopy, phonon density of states from given force constants (48 atoms): 3 s on 4 vCPUs (AMD EPYC).", "phonopy, phonon dispersion from given force constants (48 atoms): 3 s on 4 vCPUs (AMD EPYC).", "Together these used 406 vCPU-hours."]}}